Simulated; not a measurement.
{"formula": "La2CrIr3As4", "space_group": "P-4m2", "property": "relaxed structure and formation energy", "method": {"name": "r²SCAN", "program": "dft", "known_error": "On magnetic metals in our tests, it missed measured formation enthalpies by 0.08 eV per atom and volumes by 2% on average. Its competing phases and elements may have used any of our builds. Put on one zero, their energies agreed within 0.13 meV per atom in nine of ten, but about one magnetic run in fifty ended in another state."}, "notes": ["A learned potential took the relaxation's first steps, and DFT finished it. No distortion of lower symmetry was looked for, except any that an order of spins or orbitals brings, so the crystal may be unstable against one.", "The values with spin–orbit coupling rest on a further run, with no atom moved and the spins started along c. All the others leave it out.", "The hull is built from a list of measured and predicted phases of these elements, in the same method. Most of those were relaxed by a learned potential and then loosely by DFT, which in a few left the potential's cell as it was.", "In our tests the cohesive energies of 22 transition metals missed by 0.4 eV per atom on average, and a compound carries its elements' errors in proportion.", "The states at the Fermi level are averaged over about 0.1 eV.", "A label such as Ir1 counts that element's sites, in the structure's order.", "Our list of phases has no other structure of this formula, so none was compared.", "r²SCAN puts the magnetic metals Cr, Fe and Co too low in energy beside many of their compounds, so one that has been made can seem unstable, most of all where that element is among its competing phases. In our tests, the formation energies of CoSb, Co₂P, Zr₂Co, HfCo₂, FeGe, FeSi and Cr₃Si lay about 0.1 to 0.2 eV per atom above measured ones, but those of Pt's alloys with Cr or Fe (CrPt₃, FePt, FePt₃ and Fe₃Pt) lay about as far below.", "r²SCAN can give a metal moments that are too large, or that the real one lacks, and can choose the wrong order."], "structure": {"cell": {"a": 4.339, "c": 10.087}, "sites": [["La", "2g", 0, 0.5, 0.2588], ["Cr", "1a", 0, 0, 0], ["Ir", "1b", 0.5, 0.5, 0], ["Ir", "2g", 0, 0.5, 0.6137], ["As", "1c", 0.5, 0.5, 0.5], ["As", "1d", 0, 0, 0.5], ["As", "2g", 0, 0.5, 0.862]], "relaxed_in": "r²SCAN", "before_relaxation": {"source": "a calculated one from the Alexandria database", "space_group": "P-4m2", "cell": {"a": 4.337, "c": 10.169}, "sites": [["La", "2g", 0, 0.5, 0.2571], ["Cr", "1a", 0, 0, 0], ["Ir", "1b", 0.5, 0.5, 0], ["Ir", "2g", 0, 0.5, 0.6188], ["As", "1c", 0.5, 0.5, 0.5], ["As", "1d", 0, 0, 0.5], ["As", "2g", 0, 0.5, 0.865]]}}, "values": {"formation_energy_eV_per_atom": -0.894, "energy_above_hull_meV_per_atom": 82, "cohesive_energy_eV_per_atom": 5.31, "band_gap_eV": 0.0, "states_at_fermi_level_per_eV_per_atom": 0.39, "unenhanced_sommerfeld_coefficient_mJ_per_K2_per_mol_of_atoms": 0.93, "density_g_per_cm3": 10.55, "volume_Å3_per_atom": 18.99, "magnetic_order": "antiferromagnetic", "kind_of_order_is_decided_in_this_method": true, "net_moment_μB_per_formula_unit": 0.0, "formation_energy_with_spin_orbit_eV_per_atom": -0.886, "band_gap_with_spin_orbit_eV": 0.0, "states_at_fermi_level_with_spin_orbit_per_eV_per_atom": 0.36, "dimensions_of_bonding": 3, "is_polar": false, "nearest_neighbours_Å": {"Ir–As": 2.45, "Cr–As": 2.58, "La–As": 3.26}, "neighbours": {"La": "8 As (4 at 3.26 and 4 at 3.30 Å), 7 Ir (4 at 3.33, 2 at 3.39 and 1 at 3.58 Å) and 2 Cr at 3.39 Å [1 more As at 4.00 Å]", "Cr": "4 As at 2.58 Å, 4 Ir at 3.07 Å and 4 La at 3.39 Å [CrAs₄ tetrahedron, angles 107 to 115°]", "Ir1": "4 As at 2.58 Å, 4 Cr at 3.07 Å and 4 La at 3.39 Å [IrAs₄ tetrahedron, angles 107 to 115°]", "Ir2": "5 As (4 at 2.45 and 1 at 2.50 Å) and 5 La (4 at 3.33 and 1 at 3.58 Å) [distorted IrAs₅ square pyramid]", "As1 and As2": "4 Ir at 2.45 Å and 4 La at 3.26 Å", "As3": "3 Ir (1 at 2.50 and 2 at 2.58 Å), 2 Cr at 2.58 Å and 4 La at 3.30 Å"}, "shortest_distances_of_other_pairs_Å": {"Ir–Ir": 3.83}, "lowest_mixture_of_other_formulas": [{"formula": "LaAs", "space_group": "Fm-3m", "share_of_atoms": 0.4, "formation_energy_eV_per_atom": -1.838, "structure_is_from": "the Materials Project"}, {"formula": "IrAs2", "space_group": "P2_1/c", "share_of_atoms": 0.3, "formation_energy_eV_per_atom": -0.555, "structure_is_from": "the Materials Project"}, {"formula": "CrIr3", "space_group": "Pm-3m", "share_of_atoms": 0.2, "formation_energy_eV_per_atom": -0.249, "structure_is_from": "the Materials Project"}, {"formula": "CrIr", "space_group": "Pmma", "share_of_atoms": 0.1, "formation_energy_eV_per_atom": -0.249, "structure_is_by_analogy": true}], "energy_above_that_mixture_meV_per_atom": 82}, "notes_on_the_results": {"notes": ["Through its 8 As, La shares faces with 4 La and 5 Ir, edges with 4 La, 2 Cr and 2 Ir, and corners with 4 La, 4 Cr and 8 Ir. Through its 4 As, Cr shares edges with 4 La and 4 Ir, and corners with 8 La, 4 Cr (Cr–As–Cr 115°) and 4 Ir. Through its 4 As, Ir1 shares edges with 4 La and 4 Cr, and corners with 8 La and 8 Ir (Ir–As–Ir 115 to 123°). Through its 5 As, Ir2 shares faces with 5 La, edges with 4 Ir, and corners with 4 La, 2 Cr and 6 Ir (Ir–As–Ir 123 to 124°).", "The formation energy is relative to double hcp La, antiferromagnetic bcc Cr, fcc Ir and black As (not its usual form)."]}, "run_times": {"relaxation_and_ground_state": ["The learned potential PET-OMat, first guess at the structure, which DFT may not use (10 atoms): 10 s on 4 vCPUs (AMD EPYC).", "r²SCAN single point, 3 runs (10 atoms, spin-polarised): from 29 s (256 k-points, light settings) to 67 s (324 k-points, light settings) on 4 vCPUs (Intel Xeon), summing to 2.1 min.", "r²SCAN single point, 12 runs (spin-polarised): from 18 s (20 atoms, 128 k-points, light settings) to 2.9 min (40 atoms, 128 k-points) on 16 vCPUs, summing to 13 min.", "r²SCAN relaxation, 2 runs (spin-polarised, 5 steps): 18 s (10 atoms, 196 k-points) and 4.8 min (40 atoms, 56 k-points) on 16 vCPUs (Intel Xeon).", "r²SCAN single point with band energies (20 atoms, 256 k-points, bands at 77 k-points, spin-polarised): 66 s on 16 vCPUs (AMD EPYC).", "r²SCAN single point with density of states (20 atoms, 50 k-points, 400-point k-mesh for the density of states, spin-polarised): 33 s on 16 vCPUs (AMD EPYC).", "r²SCAN+SOC single point with density of states (20 atoms, 50 k-points, 400-point k-mesh for the density of states): 55 s on 16 vCPUs (AMD EPYC).", "Together these used 5.7 vCPU-hours."]}}